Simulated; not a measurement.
{"formula": "Ba2MoO5", "space_group": "P1", "property": "spin–orbit splittings at the band edges", "method": {"name": "r²SCAN with spin–orbit coupling", "program": "dft", "known_error": "In our tests on 11 semiconductors with no atom heavier than tellurium, r²SCAN's split-off energies were typically 5% under the measured ones (in Carrier and Wei, arXiv:cond-mat/0403409), while its gaps are usually too narrow, and its spin splittings have had only one test against measurement (Sakano et al., arXiv:1205.3005)."}, "notes": ["The bands, and so the gap, were made self-consistent with spin–orbit coupling, with no atom moved.", "Coordinates of k are in the reciprocal axes of the conventional cell.", "The remaining notes are on the crystal's structure and ground state.", "The gap in r²SCAN is typically 20 to 30% too narrow, by our tests."], "caution": "The crystal's structure or ground state is in some doubt; see the notes after the results.", "structure": {"cell": {"a": 4.436, "b": 11.704, "c": 11.982, "alpha": 90, "beta": 90.26, "gamma": 90.21}, "sites": [["Ba", "1a", 0, 0, 0], ["Ba", "1a", 0.0018, 0.0304, 0.3561], ["Ba", "1a", 0.0064, 0.53, 0.2794], ["Ba", "1a", 0.0198, 0.5007, 0.6353], ["Ba", "1a", 0.5083, 0.2306, 0.1346], ["Ba", "1a", 0.5209, 0.7013, 0.8562], ["Ba", "1a", 0.5223, 0.2012, 0.779], ["Ba", "1a", 0.5331, 0.7308, 0.5002], ["Mo", "1a", 0.1089, 0.929, 0.695], ["Mo", "1a", 0.4198, 0.8022, 0.1953], ["Mo", "1a", 0.4245, 0.3026, 0.4403], ["Mo", "1a", 0.9354, 0.4287, 0.9403], ["O", "1a", 0.0115, 0.8873, 0.5569], ["O", "1a", 0.0146, 0.8332, 0.8061], ["O", "1a", 0.0149, 0.1179, 0.1749], ["O", "1a", 0.021, 0.5733, 0.9057], ["O", "1a", 0.0226, 0.0733, 0.7291], ["O", "1a", 0.0281, 0.618, 0.4603], ["O", "1a", 0.0247, 0.8067, 0.1957], ["O", "1a", 0.0287, 0.3331, 0.8292], ["O", "1a", 0.0295, 0.3083, 0.4399], ["O", "1a", 0.0326, 0.3876, 0.0785], ["O", "1a", 0.504, 0.9239, 0.696], ["O", "1a", 0.5073, 0.1579, 0.4064], ["O", "1a", 0.5111, 0.1128, 0.9597], ["O", "1a", 0.508, 0.658, 0.2298], ["O", "1a", 0.5139, 0.8979, 0.3067], ["O", "1a", 0.5174, 0.3976, 0.3284], ["O", "1a", 0.5162, 0.8441, 0.0575], ["O", "1a", 0.5225, 0.6134, 0.6753], ["O", "1a", 0.5251, 0.3447, 0.578], ["O", "1a", 0.5402, 0.4228, 0.9394]], "relaxed_in": "r²SCAN", "starting_structure": "a calculated one from the Alexandria database"}, "values": {"r²SCAN_gap_without_the_coupling_eV": 2.59, "r²SCAN_gap_with_the_coupling_eV": 2.58, "valence_top_at": "near k = (0.46, 0.17, 0.08)", "conduction_bottom_at": "Γ", "valence_spin_splitting_meV": 1, "conduction_spin_splitting_meV": 0, "conduction_spin_splitting_coefficient_α_eV_Å": "under 0.05"}, "ground_state": {"method": "r²SCAN", "program": "dft", "energy_above_hull_meV_per_atom": 77, "magnetic_order": "none"}, "notes_on_the_results": {"notes": ["Without the coupling, neither edge is a threefold level that lies clear of the other bands, so no split-off energy is given.", "Spins at the valence edge: the band's two branches lie within 1 meV of each other. The edge lies 0.116 Å⁻¹ from the zone-boundary point k = (0.5, 0, 0), where time reversal makes them meet, and 6.6 meV higher than the band there. That is more than the splitting, so the edge has been moved by something else, and no linear coefficient describes it. Close to that point the band's branches part by 2αk, with α of 0.06 eV Å roughly along [1 0 0] and next to nothing across it, which doesn't count as the edge's.", "Spins at the conduction edge: the band's two branches lie within 1 meV of each other. Near Γ they have no splitting that is linear in k, or one with a coefficient under 0.05 eV Å. The fit gives about 0.038, which is too small to be resolved here.", "The remaining notes are on the crystal's structure and ground state.", "The crystal lies 77 meV per atom above another structure of this formula, one built by analogy with a form of Ba₂IrO₅, in space group Pna2_1."]}, "run_times": {"this_property": ["r²SCAN+SOC single point with band energies (32 atoms, 16 k-points, with a search for the band edges over many further k-points): 3.2 min on 16 vCPUs (AMD EPYC)."]}}